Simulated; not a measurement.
{"formula": "Ag2HgI4", "space_group": "P-42m", "property": "electronic permittivity and Born charges", "method": {"name": "HSE06 perturbation theory, with the ions held, on the structure from r²SCAN+rVV10", "program": "dft", "known_error": "In our tests of HSE06 on 19 crystals without moments, the electronic permittivity was typically 2% from the measured one, and at worst 35% too low."}, "notes": ["The indices and the reflectance, at normal incidence, hold well below the gap and above the vibrations, and the polarisability is by Clausius and Mossotti's relation. A single permittivity is a mean over directions, and the single index and the reflectance follow from the mean electronic permittivity. The principal indices are listed lowest first, and the birefringence is their spread.", "Tensors have x along a and y in the plane of a and b, and a Born tensor is that of the atom at its site's listed position, with a row for each direction of the field.", "The structure's stability wasn't tested in HSE06.", "The values leave out spin–orbit coupling.", "The remaining notes are on the crystal's structure and ground state.", "r²SCAN+rVV10 puts Cu's and Ag's filled d levels too high, so such a compound's gap is typically 1 to 2 eV too narrow, and can close.", "With spin–orbit coupling a gap in r²SCAN+rVV10 is usually too narrow, so it needn't be nearer the real one than the gap without."], "caution": "Some of these results are doubtful; see the notes after them.", "structure": {"cell": {"a": 6.369, "c": 6.322}, "sites": [["Ag", "2e", 0.5, 0, 0], ["Hg", "1b", 0.5, 0.5, 0.5], ["I", "4n", 0.2319, 0.2319, 0.2668]], "relaxed_in": "r²SCAN+rVV10", "starting_structure": "a calculated one from the Materials Project"}, "values": {"electronic_permittivity": 4.82, "refractive_index": 2.2, "principal_refractive_indices": [2.189, 2.189, 2.21], "birefringence": 0.022, "reflectance_below_the_gap": 0.14, "electronic_polarisability_Å3_per_formula_unit": 34.3, "electronic_permittivity_tensor": [[4.79, 0, 0], [0, 4.79, 0], [0, 0, 4.89]], "born_charges_e": [{"site": "Ag", "mean": 1.21, "tensor": [[1.05, 0, 0], [0, 1.33, 0], [0, 0, 1.24]]}, {"site": "Hg", "mean": 2.57, "tensor": [[2.54, 0, 0], [0, 2.54, 0], [0, 0, 2.64]]}, {"site": "I", "mean": -1.25, "tensor": [[-1.23, -0.05, -0.46], [-0.05, -1.23, -0.46], [-0.53, -0.53, -1.28]]}]}, "ground_state": {"method": "r²SCAN+rVV10", "program": "dft", "energy_above_hull_meV_per_atom": 9, "magnetic_order": "none"}, "notes_on_the_results": {"notes": ["Where the gap without exact exchange is narrow or closed, as it is here, HSE06's electronic permittivity can be far off."]}, "run_times": {"this_property": ["HSE06 single point (7 atoms, 36 k-points): 14 s on 16 vCPUs (AMD EPYC).", "HSE06 DFPT permittivity and Born charges with their ground state (7 atoms, 36 k-points, further k-points of its own for the field's response): 88 s on 32 vCPUs (Intel Xeon).", "Together these used 51 vCPU-minutes."]}}